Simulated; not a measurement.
{"formula": "CaTiTeO6", "space_group": "P312", "property": "dielectric response", "method": {"name": "r²SCAN perturbation theory, at 0 K", "program": "dft", "known_error": "In our tests against measurements, in r²SCAN, electronic permittivities under 5, in transition metals' compounds, were typically 10% off (4 crystals), and static ones under 20 were 4% off (85, mostly measured at room temperature)."}, "notes": ["The indices and the reflectance, at normal incidence, hold well below the gap and above the vibrations, and the polarisability is by Clausius and Mossotti's relation. A single permittivity is a mean over directions, and the single index and the reflectance follow from the mean electronic permittivity. The principal indices are listed lowest first, and the birefringence is their spread.", "Tensors have x along a and y in the plane of a and b, and a Born tensor is that of the atom at its site's listed position, with a row for each direction of the field.", "The listed frequencies are harmonic, at Γ and transverse, with each degenerate set given once. Stability away from Γ wasn't calculated.", "The static permittivity is for a cell that keeps its shape, so it leaves out any part from a piezoelectric strain.", "The values leave out spin–orbit coupling.", "The remaining notes are on the crystal's structure and ground state.", "In a wide-gap oxide of Ti, V, Nb, Ta, Mo or W, the gap in r²SCAN is typically 0 to 15% below the measured edge of absorption, by our tests."], "caution": "Some of these results are doubtful; see the notes after them.", "structure": {"cell": {"a": 5.16, "c": 5.007}, "sites": [["Ca", "1a", 0, 0, 0], ["Ti", "1d", "1/3", "2/3", 0.5], ["Te", "1f", "2/3", "1/3", 0.5], ["O", "6l", 0.3758, 0.0061, 0.7131]], "relaxed_in": "r²SCAN", "starting_structure": "a calculated one, made by putting other elements into a structure from the Materials Project or the Crystallography Open Database and relaxing it with the learned potential PET-OMat"}, "values": {"static_permittivity": 13.7, "electronic_permittivity": 3.91, "ionic_permittivity": 9.76, "refractive_index": 1.98, "principal_refractive_indices": [1.752, 2.082, 2.082], "birefringence": 0.33, "reflectance_below_the_gap": 0.108, "electronic_polarisability_Å3_per_formula_unit": 13.6, "static_permittivity_tensor": [[15.8, 0, 0], [0, 15.8, 0], [0, 0, 9.32]], "electronic_permittivity_tensor": [[4.33, 0, 0], [0, 4.33, 0], [0, 0, 3.07]], "born_charges_e": [{"site": "Ca", "mean": 2.69, "tensor": [[2.48, 0, 0], [0, 2.48, 0], [0, 0, 3.12]]}, {"site": "Ti", "mean": 4.84, "tensor": [[5.78, 0, 0], [0, 5.78, 0], [0, 0, 2.94]]}, {"site": "Te", "mean": 4.96, "tensor": [[6.01, 0, 0], [0, 6.01, 0], [0, 0, 2.88]]}, {"site": "O", "mean": -2.08, "tensor": [[-1.65, 0.33, 0.43], [0.21, -3.11, -0.28], [0.5, -0.17, -1.49]]}], "infrared_active_frequencies_cm-1": [113, 191, 192, 235, 279, 316, 366, 439, 499, 528, 579, 619, 679], "permittivity_that_each_adds": [0.66, 1.33, 0.76, 0.05, 0.22, 3.41, 0.3, 1.74, 0.62, 0.2, 0.15, 0.24, 0.06], "other_optical_frequencies_cm-1": [336, 661, 695], "highest_polar_longitudinal_frequency_cm-1": 747}, "ground_state": {"method": "r²SCAN", "program": "dft", "energy_above_hull_meV_per_atom": 0, "magnetic_order": "none"}, "notes_on_the_results": {"notes": ["The k-mesh may be coarse for the vibrations. It wasn't refined further, since a small error in their forces would change the static permittivity by under 4%.", "Of the 9.76 that the ions add to the mean permittivity, 3.41 comes from the vibration at 316 cm⁻¹ (kinetic energy 77% O, 13% Ti and 10% Te), 1.74 from that at 439 cm⁻¹ (90% O and 10% Te) and 1.33 from that at 191 cm⁻¹ (86% Ca). The lowest vibration that adds 0.1 or more is at 113 cm⁻¹ (55% Ti and 35% Te), and adds 0.66. The polar vibrations' mean frequency, weighted by what each adds and taken over inverse squares, is 245 cm⁻¹.", "The lowest optical vibration's kinetic energy is 55% Ti and 35% Te, and the highest one's 100% O."]}, "run_times": {"this_property": ["r²SCAN DFPT Γ-point phonons, permittivity and Born charges with their ground state (9 atoms, 96 k-points, further k-points of its own for the field's response): 18 s on 16 vCPUs (AMD EPYC)."]}}